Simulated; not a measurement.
{"formula": "C6N4S2Cl2", "space_group": "P2_1/c", "property": "Bader charges", "method": {"name": "r²SCAN+rVV10, with Bader's analysis of the density", "program": "our DFT code", "known_error": "In our tests on over 100 crystals, our DFT code's and VASP's mean charges of an element differed by 0.01 e in the median, and by about 0.3 e at most, in perchlorates, where our DFT code's match a calculation with all the electrons."}, "notes": ["Sites are numbered by element in the order of the structure's list, and are given only where an element's atoms differ by 0.05 e or more.", "A Bader charge is not an oxidation state: in a salt it's usually smaller, and in an alloy it also counts how the atoms share the space.", "Our own script averages the atoms' charges, and gives any maximum of the density on a bond between two like atoms of a non-metal or metalloid to those atoms."], "caution": "The crystal's structure or ground state is in some doubt; see the notes after the results.", "structure": {"cell": {"a": 3.734, "b": 7.428, "c": 15.547, "beta": 103.65}, "sites": [["C", "4e", 0.0341, 0.0968, 0.0786], ["C", "4e", 0.1683, 0.6678, 0.5065], ["C", "4e", 0.2034, 0.5722, 0.5855], ["N", "4e", 0.0335, 0.2118, 0.1458], ["N", "4e", 0.3125, 0.668, 0.9991], ["S", "4e", 0.1957, 0.6143, 0.8962], ["Cl", "4e", 0.4428, 0.6586, 0.6838]], "relaxed_in": "r²SCAN+rVV10", "starting_structure": "a measured one from the Crystallography Open Database"}, "values": {"mean_charges_e": {"C": 0.41, "N": -1.34, "S": 1.6, "Cl": -0.15}, "charges_of_unlike_sites_e": {"C1": 0.55, "C2": 0.55, "C3": 0.14}, "mean_basin_volumes_Å3": {"C": 8.0, "N": 15.4, "S": 19.7, "Cl": 29.8}}, "ground_state": {"method": "r²SCAN+rVV10", "program": "our DFT code", "energy_above_hull_meV_per_atom": 260, "magnetic_order": "none"}, "notes_on_the_results": {"notes": ["The remaining notes are on the crystal's structure and ground state.", "In our tests on crystals of molecules, so narrow a gap in r²SCAN+rVV10 was typically 25 to 40% narrower than HSE06's, which may itself be too narrow."]}, "run_times": {"this_property": ["Our DFT code, r²SCAN+rVV10 single point with Bader charges (28 atoms, 96 k-points): 23 s on 16 vCPUs (AMD EPYC)."]}}